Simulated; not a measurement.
{"formula": "Mg2Pd3In", "space_group": "P-3m1", "property": "relaxed structure and formation energy", "method": {"name": "r²SCAN", "program": "dft", "known_error": "On alloys and other crystals with few anions or none in our tests, it missed measured formation enthalpies by 0.05 eV per atom and volumes by 1.5% on average. Its competing phases and elements may have used any of our builds. Put on one zero, their energies agreed within 0.13 meV per atom in nine of ten, but about one magnetic run in fifty ended in another state."}, "notes": ["A learned potential took the relaxation's first steps, and DFT finished it. No distortion of lower symmetry was looked for, except any that an order of spins or orbitals brings, so the crystal may be unstable against one.", "The hull is built from a list of measured and predicted phases of these elements, in the same method. Most of those were relaxed by a learned potential and then loosely by DFT, which in a few left the potential's cell as it was.", "In our tests the cohesive energies of 22 transition metals missed by 0.4 eV per atom on average, and a compound carries its elements' errors in proportion.", "The states at the Fermi level are averaged over about 0.1 eV.", "A label such as Mg1 counts that element's sites, in the structure's order.", "The formation energy is relative to hcp Mg, fcc Pd (ferromagnetic in r²SCAN, unlike the real metal; the moments lower that metal by about 10 meV per Pd atom) and tetragonal In."], "structure": {"cell": {"a": 4.519, "c": 11.064}, "sites": [["Mg", "1a", 0, 0, 0], ["Mg", "1b", 0, 0, 0.5], ["Mg", "2d", "1/3", "2/3", 0.1641], ["Pd", "2c", 0, 0, 0.2469], ["Pd", "2d", "1/3", "2/3", 0.4166], ["Pd", "2d", "1/3", "2/3", 0.9184], ["In", "2d", "1/3", "2/3", 0.6679]], "relaxed_in": "r²SCAN", "before_relaxation": {"source": "a calculated one from the Alexandria database", "space_group": "P-3m1", "cell": {"a": 4.552, "c": 11.193}, "sites": [["Mg", "1a", 0, 0, 0], ["Mg", "1b", 0, 0, 0.5], ["Mg", "2d", "1/3", "2/3", 0.1639], ["Pd", "2c", 0, 0, 0.2466], ["Pd", "2d", "1/3", "2/3", 0.4177], ["Pd", "2d", "1/3", "2/3", 0.9189], ["In", "2d", "1/3", "2/3", 0.6681]]}}, "values": {"formation_energy_eV_per_atom": -0.706, "energy_above_hull_meV_per_atom": 1, "cohesive_energy_eV_per_atom": 3.73, "band_gap_eV": 0.0, "states_at_fermi_level_per_eV_per_atom": 0.34, "unenhanced_sommerfeld_coefficient_mJ_per_K2_per_mol_of_atoms": 0.81, "density_g_per_cm3": 8.19, "volume_Å3_per_atom": 16.31, "magnetic_order": "none", "dimensions_of_bonding": 3, "is_polar": false, "nearest_neighbours_Å": {"Mg–Pd": 2.72, "Pd–In": 2.77}, "neighbours": {"Mg1": "8 Pd (2 at 2.73 and 6 at 2.76 Å) and 6 Mg at 3.18 Å", "Mg2": "8 Pd (6 at 2.77 and 2 at 2.80 Å) and 6 In at 3.20 Å", "Mg3": "8 Pd at 2.72 to 2.79 Å, 3 Mg at 3.18 Å and 3 In at 3.20 Å", "Pd1": "5 Mg (1 at 2.73, 3 at 2.77 and 1 at 2.80 Å), 3 In at 2.77 Å and 6 Pd (3 at 3.19 and 3 at 3.21 Å)", "Pd2": "4 Mg (3 at 2.77 and 1 at 2.79 Å), 4 In (3 at 2.77 and 1 at 2.78 Å) and 6 Pd (3 at 3.20 and 3 at 3.21 Å)", "Pd3": "7 Mg (1 at 2.72 and 6 at 2.76 Å), 1 In at 2.77 Å and 6 Pd (3 at 3.17 and 3 at 3.19 Å)", "In": "8 Pd (7 at 2.77 and 1 at 2.78 Å) and 6 Mg at 3.20 Å"}, "lowest_mixture_of_other_formulas": [{"formula": "MgPd2In", "space_group": "Fm-3m", "share_of_atoms": 0.667, "formation_energy_eV_per_atom": -0.702, "structure_is_from": "the Materials Project"}, {"formula": "MgPd", "space_group": "Pm-3m", "share_of_atoms": 0.333, "formation_energy_eV_per_atom": -0.717, "structure_is_from": "the Materials Project"}], "energy_above_that_mixture_meV_per_atom": 1}, "notes_on_the_results": {"notes": ["Another structure of this formula, one from OQMD in space group P-3m1 too, lies 4 meV per atom below the crystal, which counts as a tie, and has nearly the same volume.", "No lower state came from starting with parallel spins."]}, "run_times": {"relaxation_and_ground_state": ["The learned potential PET-MAD, first guess at the structure, which DFT may not use (12 atoms): 13 s on 4 vCPUs (AMD EPYC).", "r²SCAN single point, 5 runs (12 atoms): from 7 s (243 k-points, light settings) to 17 s (605 k-points) on 4 vCPUs, summing to 65 s.", "r²SCAN relaxation (12 atoms, 243 k-points, 4 steps): 8 s on 16 vCPUs (AMD EPYC).", "r²SCAN single point with band energies (12 atoms, 243 k-points, bands at 139 k-points): 10 s on 16 vCPUs (AMD EPYC).", "Together these used 10 vCPU-minutes."]}}